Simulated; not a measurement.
{"title": "On HfF₄(100), In(CH₃)₃ hands one CH₃ to one Hf atom, and leaves with one of the surface's halogen atoms", "sort": "barrier of a ligand exchange", "process": "A model of a step in thermal atomic layer etching. Materials and reagents are varied systematically, so this pair needn't be a known or workable etch.", "equation": "F* + In(CH₃)₃ → CH₃* + InF(CH₃)₂", "notation": "A star marks what is bound to the surface. Each gas is the one written molecule, though some would condense or form dimers, as those of Al and Ga do strongly.", "surface": "HfF₄(100). The reacting atom is one of the top Hf atoms, chosen for its low coordination. It starts with 6 F as neighbours, of which 1 F is terminal. Only paths that hand the ligand to that atom were searched.", "series": [{"series": "On fluorides and fluorinated surfaces, In(CH₃)₃ hands one CH₃ to a metal atom, and leaves with one of the surface's halogen atoms", "what_changes": "the surface", "here": "HfF₄(100)"}, {"series": "On surfaces of HfF₄, In(CH₃)₃ hands one CH₃ to a metal atom, and leaves with one of the surface's halogen atoms", "what_changes": "the face or the site", "here": "HfF₄(100)"}, {"series": "On HfF₄(100), a reagent hands one CH₃ to one Hf atom, and leaves with one of the surface's halogen atoms", "what_changes": "the reagent", "here": "In(CH₃)₃"}, {"series": "On HfF₄(100), M(CH₃)₃ hands one CH₃ to one Hf atom, and leaves with one of the surface's halogen atoms", "what_changes": "the central atom M", "here": "In"}], "method": {"slab": "The slab was cut from the crystal, at r²SCAN+rVV10's lattice, as a stoichiometric and nonpolar one whose ending the learned potential PET-MAD chose. Both its sides were relaxed in r²SCAN+rVV10 before its lowest atoms were held. For this record DFT relaxed all but the 54 held atoms of the slab's 160 (Hf₃₂F₁₂₈), in a periodic cell of 12.51 by 12.51 Å at 104° (1.52 nm²) that is 30 Å high.", "dft": "Plane-wave PAW DFT, with a cutoff of 570 eV (around which the plane waves fade out), the Γ point alone, Gaussian smearing of 0.02 eV and a dipole correction. Each gas is one molecule in a box, at the same cutoff. Structures were converged on r²SCAN+rVV10's own forces, to 0.03 eV/Å unless a doubt says otherwise, by our optimiser, in which a learned potential only chooses the next point. Each energy is then a single point with a search for lower electronic states, magnetic ones included. The values in HSE06-D3(BJ), rev-vdW-DF2, RPBE and ωB97M-V are such single points on r²SCAN+rVV10's structures, and not those methods' own minima or saddles. RPBE has no dispersion term, so can put a state that dispersion binds, as it does a large adsorbed molecule, far too high.", "search": "Paths were searched with the potential PET-MAD (PET-MAD-S 1.6, learned from r²SCAN without spin), with D3(BJ) added. From 45 choices of reacting atoms it relaxed 224 poses with the bonds half made, tried to climb from 44 of them to saddles, and drove the bonds from 52 other starts, and found 26 paths, repeats included. The choices were of these sorts: In goes to a terminal F of the same Hf atom; In goes to a terminal F that isn't bonded to that Hf atom; In goes to a bridging F of the same Hf atom; In goes to a bridging F that isn't bonded to that Hf atom. 2 of the lowest paths were then tried in the DFT run that gave the path that was first chosen. Each saddle has a negative curvature in DFT, and was followed down on both sides. A lower path, or another reaction altogether, may exist. Any barrier between the gas and the path's start wasn't searched for in DFT. Where a path's products lie above its saddle, it was ranked mostly by their energy in the potential. The potential also searched for deeper bound states, from about 30 starts in which the ligand had already passed. The saddle is too flat for the usual search. So DFT relaxed several points across the route, of which it's the highest, and its curvature of -0.02 eV/Å² is from their energies.", "zero_point_terms": "They are harmonic, from the vibrations of 20 atoms at and around the reacting bonds, with all the others held.", "warnings": "The optimiser's points go through the program's interface for dynamics, which can warn of a trajectory's energy whenever the search jumps to an unrelated structure. A real change of electronic state at a given structure shows against its single point, and is then listed as a doubt."}, "known_errors": ["This sort missed our check against the temperatures at which chlorosilanes begin to exchange Cl for F on fluoride powders, which tests only an order. Over 14 cases, the path's highest point over the free reagent in r²SCAN+rVV10 put 16 of 22 like pairs (73%) in the measured order, where the mark was 75% and chance gives 50%. No other reagent or sort of surface was tested. Si(CH₃)₄, which doesn't react, lay above SiCl₄ on 5 of the 5 fluorides that have both values, where the mark was 5 of 6. No single step's measured barrier was found.", "A search with twice the effort and another seed led DFT to a highest saddle or a product over 0.1 eV lower in 8 of 28 repeated cases (by up to 1.19 eV), and to another sort of outcome in 3. On bare oxides alone, it found a lower one in 4 of 7. A finer k-mesh changed 14 cases' energies by 0.003 eV on average (0.4% of their mean size), and by at most 0.01.", "Molecules and crystals passed our check of the changes between like cases, against measured or tabulated enthalpies, which include the vibrations that these energies lack. r²SCAN+rVV10's mean errors, with their shares of the enthalpies' mean size, were 0.17 eV (5%) for 19 sublimations of halides, 0.10 eV (9%) for 13 gaseous dimers and adducts, 0.31 eV (33%) for 9 gas reactions that each exchange two to four F for Cl (half of it from InF₃ alone) and 0.33 eV (35%) for 4 reactions that form gaseous acetylacetonates. In the first two groups its values mostly lie above the enthalpies. On r²SCAN+rVV10's structures the four shares were 4, 8, 50 and 52% in HSE06-D3(BJ); 11, 10, 39 and 46% in rev-vdW-DF2; 43, 42, 41 and 53% in RPBE; 4, 5, 35 and 24% in ωB97M-V.", "Energies are electronic ones, extrapolated to no smearing, with no zero-point, thermal or entropy terms and no spin–orbit coupling. They hold for this slab and coverage, and the slab's size wasn't varied for this case."], "doubts": ["Some of these results are doubtful; see the notes after them."], "reacting_bonds": {"site_and_mechanism": "In goes to a terminal F of the same Hf atom", "bonds_to_form": ["C166–Hf30", "In161–F148"], "bonds_to_break": ["In161–C166"], "bonds_free_to_break_or_stay": ["F148–Hf30"]}, "outcome": "One saddle was found on the path. This path's largest rise is from the path's end to the products apart. Off this path, a larger rise is the leaving molecule's desorption (with any later settling of the surface), after the exchange, from the most strongly bound state that a separate search found. ", "values": [{"quantity": "barrier", "definition": "The energy of the saddle less that of the path's start.", "eV": {"r²SCAN+rVV10": 0.05, "HSE06-D3(BJ)": 0.02, "rev-vdW-DF2": 0.04, "RPBE": -0.02, "ωB97M-V": 0.02}, "agreement": "The slab's 4 methods with dispersion span 0.03 eV.", "zero_point_term_to_add_eV": {"r²SCAN+rVV10": -0.01}}, {"quantity": "saddle's energy from the gas", "definition": "The energy of the saddle less that of the reactants apart. It's negative where the saddle lies below the gas's level.", "eV": {"r²SCAN+rVV10": -1.34, "HSE06-D3(BJ)": -1.22, "rev-vdW-DF2": -1.0, "RPBE": 0.01, "ωB97M-V": -1.29}, "agreement": "The slab's 4 methods with dispersion agree on the sign, and span 0.34 eV, or 25% of r²SCAN+rVV10's value.", "zero_point_term_to_add_eV": {"r²SCAN+rVV10": 0.08}}, {"quantity": "reverse barrier", "definition": "The energy of the saddle less that of the path's end.", "eV": {"r²SCAN+rVV10": 0.22, "HSE06-D3(BJ)": 0.22, "rev-vdW-DF2": 0.19, "RPBE": 0.15, "ωB97M-V": 0.23}, "agreement": "The slab's 4 methods with dispersion span 0.04 eV, or 18% of r²SCAN+rVV10's value.", "zero_point_term_to_add_eV": {"r²SCAN+rVV10": 0.01}}, {"quantity": "largest rise", "definition": "Each method's own largest rise from one state to a later one, between the reactants and the products, among the path's states that it calculated. In r²SCAN+rVV10 it's from the path's end to the products apart.", "eV": {"r²SCAN+rVV10": 2.53, "HSE06-D3(BJ)": 2.41, "rev-vdW-DF2": 2.16, "RPBE": 1.2, "ωB97M-V": 2.52}, "agreement": "The slab's 4 methods with dispersion span 0.37 eV, or 15% of r²SCAN+rVV10's value.", "zero_point_term_to_add_eV": {"r²SCAN+rVV10": -0.09}}, {"quantity": "adsorption energy", "definition": "The energy of the path's start less that of the reactants apart. It's negative where the gas binds. That state is a chemically bound adduct, with In161–F148 formed. Only places near the reacting sites were searched.", "eV": {"r²SCAN+rVV10": -1.39, "HSE06-D3(BJ)": -1.24, "rev-vdW-DF2": -1.05, "RPBE": 0.02, "ωB97M-V": -1.31}, "agreement": "The slab's 4 methods with dispersion agree on the sign, and span 0.34 eV, or 24% of r²SCAN+rVV10's value.", "zero_point_term_to_add_eV": {"r²SCAN+rVV10": 0.09}}, {"quantity": "reaction energy", "definition": "The energy of the products apart less that of the reactants apart. It's negative where the step releases energy. The surface after was relaxed from this path's end, and may not be in its lowest form.", "eV": {"r²SCAN+rVV10": 0.97, "HSE06-D3(BJ)": 0.97, "rev-vdW-DF2": 0.97, "RPBE": 1.05, "ωB97M-V": 1.0}, "agreement": "The slab's 4 methods with dispersion agree on the sign, and span 0.03 eV, or 3% of r²SCAN+rVV10's value. RPBE, without dispersion, has the same sign as r²SCAN+rVV10.", "zero_point_term_to_add_eV": {"r²SCAN+rVV10": -0.02}}, {"quantity": "reaction energy before anything leaves", "definition": "The energy of the path's end less that of the reactants apart.", "eV": {"r²SCAN+rVV10": -1.56, "HSE06-D3(BJ)": -1.44, "rev-vdW-DF2": -1.19, "RPBE": -0.14, "ωB97M-V": -1.52}, "agreement": "The slab's 4 methods with dispersion agree on the sign, and span 0.37 eV, or 24% of r²SCAN+rVV10's value. RPBE, without dispersion, has the same sign as r²SCAN+rVV10.", "zero_point_term_to_add_eV": {"r²SCAN+rVV10": 0.07}}, {"quantity": "desorption energy of what leaves", "definition": "The energy of the products apart less that of the path's end. It includes the surface's relaxation afterwards, and no barrier to it was searched for.", "eV": {"r²SCAN+rVV10": 2.53, "HSE06-D3(BJ)": 2.41, "rev-vdW-DF2": 2.16, "RPBE": 1.2, "ωB97M-V": 2.52}, "agreement": "The slab's 4 methods with dispersion agree on the sign, and span 0.37 eV, or 15% of r²SCAN+rVV10's value. RPBE, without dispersion, has the same sign as r²SCAN+rVV10.", "zero_point_term_to_add_eV": {"r²SCAN+rVV10": -0.09}}, {"quantity": "energy of the deepest bound state that a separate search found", "definition": "From the reactants apart. The potential proposed it, and DFT relaxed it. The way into it wasn't calculated. In it the exchange is done, and the molecule that is to leave is still adsorbed. It has the bonds Hf30–F148 2.02, Hf30–C166 2.19, F141–In161 2.30, F148–In161 2.23, In161–C162 2.12 and In161–C170 2.11 Å.", "eV": {"r²SCAN+rVV10": -1.7, "HSE06-D3(BJ)": -1.56, "rev-vdW-DF2": -1.31, "RPBE": -0.24, "ωB97M-V": -1.67}, "agreement": "The slab's 4 methods with dispersion agree on the sign, and span 0.39 eV, or 23% of r²SCAN+rVV10's value. RPBE, without dispersion, has the same sign as r²SCAN+rVV10."}, {"quantity": "rise from that state", "definition": "The energy of the leaving gas and the surface after the step, less that state's. It is the leaving molecule's desorption (with any later settling of the surface), after the exchange, from the most strongly bound state that a separate search found. It matters only if the molecule reaches that state. The other values count from the path's own states.", "eV": {"r²SCAN+rVV10": 2.67, "HSE06-D3(BJ)": 2.53, "rev-vdW-DF2": 2.28, "RPBE": 1.29, "ωB97M-V": 2.67}, "agreement": "The slab's 4 methods with dispersion span 0.39 eV, or 15% of r²SCAN+rVV10's value."}], "rate_constants": {"about": "log₁₀ of rates in s⁻¹ over one saddle at one site, by harmonic transition-state theory. Each takes its method's energies, and r²SCAN+rVV10's quantum vibrations of the atoms that the zero-point terms cover, with those under 50 cm⁻¹ raised to that. The spread is that of the methods with dispersion. It isn't the whole error, since tunnelling, other paths, anharmonic motion and the other atoms' entropy are left out. None is given where a barrier is too low for the theory, or from a molecule that the method binds by under 3kT. They haven't been checked against measurements, and aren't rates of growth or etching.", "tables": [{"of": "From the path's start over the saddle. The molecule can desorb instead, so this doesn't rank gases by how readily they react. The products lie above this saddle, so the whole step can be far slower.", "rates": [{"celsius": 150, "log10_per_second": {"r²SCAN+rVV10": 11.4, "HSE06-D3(BJ)": null, "rev-vdW-DF2": 11.5, "RPBE": null, "ωB97M-V": null}}, {"celsius": 250, "log10_per_second": {"r²SCAN+rVV10": 11.5, "HSE06-D3(BJ)": null, "rev-vdW-DF2": 11.6, "RPBE": null, "ωB97M-V": null}}, {"celsius": 350, "log10_per_second": {"r²SCAN+rVV10": 11.6, "HSE06-D3(BJ)": null, "rev-vdW-DF2": 11.6, "RPBE": null, "ωB97M-V": null}}]}, {"of": "Backwards from the path's end over the saddle. The molecule can desorb instead, so this doesn't rank gases by how readily they react.", "rates": [{"celsius": 150, "log10_per_second": {"r²SCAN+rVV10": 9.0, "HSE06-D3(BJ)": 9.0, "rev-vdW-DF2": 9.4, "RPBE": 9.8, "ωB97M-V": 8.9}, "spread_in_decades": 0.5}, {"celsius": 250, "log10_per_second": {"r²SCAN+rVV10": 9.5, "HSE06-D3(BJ)": 9.5, "rev-vdW-DF2": 9.8, "RPBE": 10.2, "ωB97M-V": 9.4}, "spread_in_decades": 0.4}, {"celsius": 350, "log10_per_second": {"r²SCAN+rVV10": 9.8, "HSE06-D3(BJ)": 9.9, "rev-vdW-DF2": 10.1, "RPBE": 10.4, "ωB97M-V": 9.7}, "spread_in_decades": 0.4}]}]}, "notes": ["The bond In161–F148 is already made at the path's start, so the reagent is chemically bound there, and any barrier to that bond's forming is unknown."], "states": {"about": "All of these are r²SCAN+rVV10's, unless a key names another method. An atom's number is its place in the cell, and a bonded neighbour is any atom within about 1.3 times the sum of the covalent radii, which at a saddle can be a mere contact. Energies count from the surface before the step, with any arriving gas far away. An imaginary wavenumber is from DFT's curvature along a direction that the optimiser's model gave, so its size is a lower limit. Stiff vibrations are the harmonic ones above 1300 cm⁻¹, of the atoms around the reacting bonds alone. A slab's gap and edges are those of the whole thin slab at its k-points, surface states and underside included, so they aren't the material's own. Where a molecule has no bound empty level, its LUMO is a state of its box. The dipole is the whole cell's, and is positive where its positive end is on top.", "in_order": [{"state": "the surface before the step", "is": "a minimum", "lengths_Å": {"F148–Hf30": 1.87}, "bonded_neighbours_Å": {"Hf30": "F148 1.87, F128 2.01, F134 2.02, F117 2.02, F139 2.04, F109 2.11", "F148": "Hf30 1.87"}, "bader_charges_e": {"Hf30": 2.91, "F148": -0.66}, "gap_eV": {"r²SCAN+rVV10": 6.04, "HSE06-D3(BJ)": 7.61}, "band_edges_from_the_vacuum_eV": {"r²SCAN+rVV10": {"highest_filled": -10.82, "lowest_empty": -4.78}, "HSE06-D3(BJ)": {"highest_filled": -11.98, "lowest_empty": -4.38}}, "dipole_e_Å": 0.0}, {"state": "the arriving gas", "is": "a molecule of InC₃H₉", "lengths_Å": {"In161–C166": 2.17}, "bonded_neighbours_Å": {"In161": "C162 2.17, C166 2.17, C170 2.17", "C166": "H169 1.09, H168 1.09, H167 1.09, In161 2.17"}, "bader_charges_e": {"In161": 1.23, "C166": -0.38}, "homo_lumo_gap_eV": {"r²SCAN+rVV10": 4.75, "HSE06-D3(BJ)": 5.39}}, {"state": "the path's start", "is": "a minimum", "energy_eV": -1.39, "lengths_Å": {"C166–Hf30": 2.32, "In161–F148": 2.26, "In161–C166": 2.53, "F148–Hf30": 1.98}, "bonded_neighbours_Å": {"Hf30": "F148 1.98, F128 2.06, F117 2.07, F109 2.07, F134 2.08, F139 2.12, C166 2.32", "F148": "Hf30 1.98, In161 2.26", "In161": "C170 2.12, C162 2.12, C166 2.53, F148 2.26", "C166": "H167 1.09, H168 1.10, H169 1.11, Hf30 2.32, In161 2.53"}, "bader_charges_e": {"Hf30": 2.84, "F148": -0.74, "In161": 1.34, "C166": -0.57, "sum over the atoms from the gas": 0.28}, "gap_eV": {"r²SCAN+rVV10": 3.72, "HSE06-D3(BJ)": 4.68}, "dipole_e_Å": 1.06}, {"state": "the saddle", "is": "a saddle", "energy_eV": -1.34, "lengths_Å": {"C166–Hf30": 2.26, "In161–F148": 2.2, "In161–C166": 2.84, "F148–Hf30": 2.02}, "angles_deg": {"In161–C166–Hf30": 90, "F148–Hf30–C166": 84, "C166–In161–F148": 68, "Hf30–F148–In161": 118}, "imaginary_wavenumber_per_cm": 22, "bonded_neighbours_Å": {"Hf30": "F148 2.02, F117 2.06, F134 2.06, F128 2.07, F109 2.11, F139 2.14, C166 2.26", "F148": "Hf30 2.02, In161 2.20", "In161": "C170 2.12, C162 2.12, F148 2.20", "C166": "H167 1.09, H168 1.10, H169 1.10, Hf30 2.26"}, "bader_charges_e": {"Hf30": 2.82, "F148": -0.75, "In161": 1.38, "C166": -0.53}, "gap_eV": {"r²SCAN+rVV10": 3.74, "HSE06-D3(BJ)": 4.8}, "dipole_e_Å": 1.12}, {"state": "the path's end", "is": "a minimum", "energy_eV": -1.56, "lengths_Å": {"C166–Hf30": 2.2, "In161–F148": 2.25, "In161–C166": 3.92, "F148–Hf30": 2.02}, "bonded_neighbours_Å": {"Hf30": "F148 2.02, F117 2.07, F134 2.08, F128 2.09, F109 2.15, F139 2.18, C166 2.20", "F148": "Hf30 2.02, In161 2.25", "In161": "C170 2.11, C162 2.12, F148 2.25, F150 2.35", "C166": "H168 1.09, H169 1.10, H167 1.10, Hf30 2.20"}, "bader_charges_e": {"Hf30": 2.79, "F148": -0.76, "In161": 1.43, "C166": -0.48}, "gap_eV": {"r²SCAN+rVV10": 3.05, "HSE06-D3(BJ)": 4.13}, "dipole_e_Å": 0.84, "other_bonds_since_the_reactants": "F150–In161 formed"}, {"state": "the surface after the step", "is": "a minimum", "lengths_Å": {"C166–Hf30": 2.16}, "stiff_vibrations_per_cm": [1397, 1404, 2987, 3059, 3078], "bonded_neighbours_Å": {"Hf30": "F128 2.01, F134 2.01, F139 2.04, F117 2.04, F109 2.17, C166 2.16", "C166": "H169 1.10, H167 1.10, H168 1.10, Hf30 2.16"}, "bader_charges_e": {"Hf30": 2.78, "C166": -0.58}, "gap_eV": {"r²SCAN+rVV10": 3.44, "HSE06-D3(BJ)": 4.54}, "band_edges_from_the_vacuum_eV": {"r²SCAN+rVV10": {"highest_filled": -8.0, "lowest_empty": -4.55}, "HSE06-D3(BJ)": {"highest_filled": -8.69, "lowest_empty": -4.15}}, "dipole_e_Å": 0.18}, {"state": "the leaving gas", "is": "a molecule of InC₂H₆F", "lengths_Å": {"In161–F148": 1.99}, "bonded_neighbours_Å": {"F148": "In161 1.99", "In161": "F148 1.99, C170 2.13, C162 2.13"}, "bader_charges_e": {"F148": -0.77, "In161": 1.41}, "homo_lumo_gap_eV": {"r²SCAN+rVV10": 5.31, "HSE06-D3(BJ)": 6.0}}]}, "structures": {"about": "Positions in Å of the reacting groups and the atoms that hold them, with the vacuum along +z. The minima and saddles are r²SCAN+rVV10's. The slab is periodic in its plane, so two bonded atoms may be printed a cell apart.", "the path's start": "Hf30 4.24 6.52 17.87; F109 5.41 5.97 16.25; F117 3.86 4.49 18.05; F128 5.79 7.87 18.07; F134 3.59 8.32 17.07; F139 2.81 6.03 16.38; F148 2.68 6.88 19.03; F150 -0.95 8.22 18.85; In161 3.48 6.55 21.12; C162 4.21 8.50 21.53; H163 4.35 9.03 20.59; H164 3.51 9.06 22.14; H165 5.17 8.43 22.05; C166 5.45 5.81 19.72; H167 6.12 6.48 20.27; H168 5.30 4.88 20.28; H169 6.11 5.43 18.90; C170 2.48 4.73 21.53; H171 1.60 4.69 20.89; H172 3.13 3.89 21.30; H173 2.18 4.68 22.58", "the saddle": "Hf30 4.18 6.53 17.91; F109 5.46 5.94 16.35; F117 3.91 4.49 18.04; F128 5.87 7.69 18.17; F134 3.67 8.38 17.16; F139 2.86 6.05 16.29; F148 2.36 6.83 18.72; F150 -0.81 8.11 18.86; In161 2.18 6.76 20.91; C162 2.83 8.68 21.51; H163 1.99 9.38 21.46; H164 3.19 8.64 22.54; H165 3.61 9.03 20.85; C166 4.80 6.09 20.04; H167 5.12 6.94 20.66; H168 4.26 5.36 20.66; H169 5.73 5.55 19.82; C170 1.17 4.93 21.21; H171 0.37 4.85 20.47; H172 1.86 4.10 21.07; H173 0.75 4.90 22.21", "the path's end": "Hf30 4.17 6.54 17.97; F109 5.47 5.95 16.37; F117 3.95 4.48 18.06; F128 5.87 7.73 18.14; F134 3.66 8.36 17.11; F139 2.82 6.01 16.34; F148 2.35 6.89 18.77; F150 -0.64 7.89 18.90; In161 0.95 7.24 20.51; C162 1.39 9.18 21.23; H163 0.89 9.93 20.63; H164 1.05 9.25 22.27; H165 2.46 9.37 21.19; C166 4.72 6.24 20.08; H167 4.73 7.20 20.60; H168 4.04 5.56 20.61; H169 5.73 5.82 20.17; C170 0.35 5.25 20.89; H171 -0.27 4.89 20.07; H172 1.24 4.63 20.97; H173 -0.21 5.23 21.82", "the deeper bound state": "Hf30 4.24 6.51 17.91; F109 5.44 5.95 16.16; F117 3.83 4.48 18.11; F128 5.75 7.97 17.98; F134 3.50 8.29 17.14; F139 2.84 6.03 16.41; F141 8.08 7.70 19.35; F148 5.71 5.79 19.11; In161 6.91 6.43 20.88; C162 5.72 8.05 21.52; H163 4.79 7.69 21.97; H164 6.26 8.66 22.25; H165 5.47 8.67 20.66; C166 2.88 6.87 19.58; H167 1.84 6.78 19.23; H168 2.99 6.14 20.39; H169 2.97 7.87 20.00; C170 8.18 4.75 20.97; H171 9.19 5.04 20.68; H172 8.19 4.33 21.97; H173 7.80 4.00 20.27"}, "notes_on_the_results": {"doubts": ["At the saddle none of the step's own bonds is clearly forming or breaking: each is either well beyond a bond's length or little changed by the unstable mode, in which H173 moves most. So it's either a very loose saddle or that of another motion on the way, such as a group's turning. Values that rest on it are this path's, and a better path may lie lower."]}, "run_times": ["search for a molecule's low forms with the learned potential OrbMol-v2, 2 runs (10 to 13 atoms): 16 to 18 s each on 8 vCPUs (AMD EPYC).", "search for the step's paths with the learned potential PET-MAD and D3(BJ) (173 atoms): 17,918 s on 16 vCPUs (Intel Xeon).", "r²SCAN+rVV10 relaxation, with the learned potential PET-MAD choosing the steps, 18 runs (160 to 173 atoms): 63 to 593 s each on 16 vCPUs (AMD EPYC, AMD EPYC 9755, Intel Xeon, Intel Xeon 6975P-C).", "r²SCAN+rVV10 single point, with a search for lower electronic states, 24 runs (160 to 173 atoms): 126 to 575 s each on 16 vCPUs (AMD EPYC, AMD EPYC 9755, Intel Xeon, Intel Xeon 6975P-C).", "r²SCAN+rVV10 relaxation of a molecule in the DFT code, with the learned potential PET-MAD choosing the steps, 3 runs (10 to 13 atoms): 26 to 68 s each on 8 vCPUs (AMD EPYC, Intel Xeon).", "r²SCAN+rVV10 single point of a molecule in the DFT code, with a search for lower electronic states, 5 runs (10 to 13 atoms): 39 to 58 s each on 8 vCPUs (AMD EPYC, AMD EPYC 9755, Intel Xeon).", "r²SCAN+rVV10 search for saddles and their ends in the DFT code, with the learned potential PET-MAD choosing the steps (173 atoms): 5,588 s on 16 vCPUs (Intel Xeon).", "rev-vdW-DF2 single point of a molecule in the DFT code, with a search for lower electronic states, 4 runs (10 to 13 atoms): 19 to 43 s each on 8 vCPUs (AMD EPYC).", "RPBE single point of a molecule in the DFT code, with a search for lower electronic states, 4 runs (10 to 13 atoms): 10 to 28 s each on 8 vCPUs (AMD EPYC).", "HSE06-D3(BJ) single point of a molecule in the DFT code, with a search for lower electronic states, 3 runs (10 to 13 atoms): 25 to 63 s each on 8 vCPUs (AMD EPYC).", "ωB97M-V single point of a molecule in the DFT code, with a search for lower electronic states, 2 runs (10 to 13 atoms): 60 to 87 s each on 8 vCPUs (AMD EPYC).", "rev-vdW-DF2 single point, with a search for lower electronic states, 5 runs (160 to 173 atoms): 76 to 305 s each on 16 vCPUs (AMD EPYC, AMD EPYC 9755, Intel Xeon).", "RPBE single point, with a search for lower electronic states, 5 runs (160 to 173 atoms): 57 to 164 s each on 16 vCPUs (AMD EPYC, AMD EPYC 9755).", "HSE06-D3(BJ) single point, with a search for lower electronic states, 3 runs (160 to 173 atoms): 26 to 31 s each on one H100.", "ωB97M-V single point, with a search for lower electronic states, 3 runs (160 to 163 atoms): 65 to 97 s each on one H200.", "rev-vdW-DF2 single points on 4 structures in the DFT code, with a search for lower electronic states, 2 runs (173 atoms): 566 to 760 s each on 16 vCPUs (AMD EPYC, AMD EPYC 9755).", "RPBE single points on 4 structures in the DFT code, with a search for lower electronic states, 2 runs (173 atoms): 441 to 623 s each on 16 vCPUs (AMD EPYC, AMD EPYC 9755).", "HSE06-D3(BJ) single points on 4 structures in the DFT code, with a search for lower electronic states, 2 runs (173 atoms): 114 to 137 s each on one H100.", "ωB97M-V single points on 4 structures in the DFT code, with a search for lower electronic states, 2 runs (173 atoms): 318 to 391 s each on one H100.", "r²SCAN+rVV10 force constants by finite differences in the DFT code, 9 runs (160 to 173 atoms): 487 to 4,679 s each on 16 vCPUs (AMD EPYC, AMD EPYC 9755, Intel Xeon, Intel Xeon 6975P-C).", "r²SCAN+rVV10 force constants by finite differences in the DFT code, 2 runs (10 to 13 atoms): 319 to 560 s each on 8 vCPUs (AMD EPYC).", "search for bound states with the learned potential PET-MAD and D3(BJ), 2 runs (173 atoms): 499 to 560 s each on 16 vCPUs (AMD EPYC, AMD EPYC 9755).", "ωB97M-V single point, with a search for lower electronic states, 2 runs (173 atoms): 83 to 86 s each on one H100.", "r²SCAN+rVV10 search for a saddle and its ends in the DFT code, with the learned potential PET-MAD choosing the steps (173 atoms): 4,554 s on 16 vCPUs (AMD EPYC 9755).", "HSE06-D3(BJ) single point, with a search for lower electronic states, 2 runs (160 to 163 atoms): 25 to 29 s each on one H200.", "search for low forms with the learned potential PET-MAD and D3(BJ) (163 atoms): 2,060 s on 16 vCPUs (AMD EPYC).", "r²SCAN+rVV10 relaxation of a molecule in the DFT code, with the learned potential OrbMol-v2 choosing the steps, 2 runs (10 to 13 atoms): 21 to 29 s each on 16 vCPUs (AMD EPYC).", "HSE06-D3(BJ) single point of a molecule in the DFT code, with a search for lower electronic states (13 atoms): 15 s on one H200.", "ωB97M-V single point of a molecule in the DFT code, with a search for lower electronic states, 2 runs (10 to 13 atoms): 16 to 29 s each on one H200.", "a run of the DFT code that needed more memory (10 atoms): 86 s on 8 vCPUs (AMD EPYC)."]}